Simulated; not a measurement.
{"fragment": "SiH4", "formula": "SiH4", "covered_by": "CO*, 9 in the cell, or 7.8 a nm²", "face": "NiSi₂(111)", "about": "Part of a network of reactions for the thermal atomic layer deposition of NiSi2 on itself. The slab was cut from the crystal at rev-vdW-DF2's lattice (a = 5.437 Å), and is 10.9 Å thick, with its lowest 50% of atoms held and Si outermost. In rev-vdW-DF2 it had the lowest surface energy of 18 endings of 9 low-index faces that aren't polar, each in its smallest cell, at chemical potentials midway between those of the film's equilibria with its two neighbouring solids. In rev-vdW-DF2's tests of this slab with Cl, CO and an adatom, a finer k-mesh than the energies' moved an energy of adsorption by up to 0.02 eV (2.5%), a wider cell (where the site was the same) by 0.009 eV (1.1%), and more held layers by 0.01 eV (1.2%), where the percentages are of those energies' mean size.", "method": "Plane-wave PAW DFT in our DFT code. rev-vdW-DF2 made the structures and vibrations, from starts that learned potentials proposed, and r²SCAN+rVV10, optB88-vdW and RPBE are single points on those structures. optB88-vdW is close kin to rev-vdW-DF2, so their agreement shows little. RPBE has no dispersion, so it binds large fragments too weakly, to the slab and to each other. A star marks what is adsorbed. Energies are electronic, with no zero-point energy unless they say so. PET-MAD ran with D3 dispersion. The slab is Ni36Si72, with its lowest 54 atoms held, in a cell of 1.15 nm² by 30 Å, with a dipole correction. Its k-mesh is 2×2 shifted for structures and 3×3 shifted for energies, which are extrapolated from a Gaussian smearing of 0.2 eV. Each energy had a search for lower electronic states. rev-vdW-DF2's also tested for a magnet, and the other methods have spin only where it found one. In a bond or a structure the slab's atoms are marked (s) and the layer's (l), and z is from the slab's highest atom under the layer alone. Atoms count as bonded within 1.22 times the sum of their covalent radii plus 0.1 Å, and hollows of different stacking aren't told apart. Wavenumbers are with the slab held still, so by the reduced mass the stretch of a bond to one of its atoms is too low, by up to about half where that atom is much the lighter. The layer is held still too, so the stretch of a heavy atom's bond to one of its light atoms can be several times too low. The layer's copies are spectators, and whatever the equation names is added to them. Every structure has that same count, which stay whole on the slab but are arranged anew, and its energy is taken against the layer alone, as its own search arranged it, which needn't be the lowest way. What is added can squeeze the spectators into the rest of a small cell, which can cost more than on a wide face at this coverage. Only a metal atom that is added, bare or in a complex, may bond to spectators, and not if one of its ligands is their like. Any other bond to one counts as another species, and so as another step. Whether such a layer would form, or last at a process's temperature, isn't tested here.", "the_layer_alone_in_rev-vdW-DF2": {"copies_by_their_bonds": {"C to 1 Si": 5, "C to 1 Ni and 1 Si": 4}}, "known_errors": ["Against 9 binding energies of H, O and small molecules on Ru, Rh and Ir, derived from measurements, the mean absolute error was 0.33 eV (29% of the mean size) in rev-vdW-DF2, 0.49 (43%) in r²SCAN+rVV10, 0.33 (29%) in optB88-vdW and 0.29 (25%) in RPBE. In rev-vdW-DF2, all of them were too strong. RPBE's error is mostly that of NH₃ and two alkanes, which it binds too weakly or not at all. In rev-vdW-DF2, 7 differences between them of over 0.2 eV (0.61 on average) were 25% off, and 100% had the right sign. So rev-vdW-DF2 missed our pass mark (0.2 eV and 25%, with differences under 50% off and 85% right in sign). Trends between faces are barely tested. No measured case had a halogen, a precursor or a large ligand, or was on Mo or a compound.", "That check is of clean faces. Among spectators only two values were checked, water's binding among O on Ru and CO's barrier to burning among O on Rh (with 0.44 of a layer, against the measured 0.5), and the mean absolute error was 0.18 eV (20% of the mean size) in rev-vdW-DF2, 0.33 (37%) in r²SCAN+rVV10, 0.18 (21%) in optB88-vdW and 0.27 (30%) in RPBE. These are too few for a pass.", "A lower arrangement may exist. A fragment that is no step's reactant has seldom had such a start.", "Of 161 random states and tops on covered faces, a search twice as long from another seed found one lower by over 0.1 eV for 29 (18%), by 1.12 eV at most, and only a higher one for 25. It found one for 1 of the 2 that had none.", "In 14 random cases with no spin in the narrower cells, VASP's r²SCAN+rVV10 gave the saddles' heights over their two ends within 0.008 eV of this program's on average (1.0% of their mean size), and 0.04 eV at worst."], "search": "The learned potential PET-MAD relaxed 112 starts, and then 64 changes to the lowest. The starts brought the free molecule down onto the layer or into a hole in it, or took its poses from the clean face, so a lower form may lie behind a barrier. Some were set aside, as two spectators came within bonding distance (15 starts). Another learned potential relaxed the lowest again. DFT relaxed 5 of the proposed structures.", "reaction": "SiH4(g) → SiH4*", "its_energy_eV": {"covered": {"rev-vdW-DF2": -0.33, "r²SCAN+rVV10": -0.37, "optB88-vdW": -0.42, "RPBE": 0.37, "range": "0.79 eV, 212% of their mean size (0.09 eV without RPBE)", "signs": "differ, but only by RPBE's"}, "clean": {"rev-vdW-DF2": -0.21, "r²SCAN+rVV10": -0.2, "optB88-vdW": -0.26, "RPBE": 0.09}}, "rise_from_the_clean_face_eV": {"rev-vdW-DF2": -0.13, "r²SCAN+rVV10": -0.17, "optB88-vdW": -0.16, "RPBE": 0.27, "range": "0.44 eV, 241% of their mean size (0.04 eV without RPBE)", "signs": "differ, but only by RPBE's"}, "in_rev-vdW-DF2": {"bonded": "it lies clear of the slab", "bonded_on_the_clean_face": "no bond to the slab", "bonds_to_the_slab_Å": "none, and the nearest contact is 2.84 Å", "own_bonds_Å": {"Si1–H2": 1.49, "Si1–H3": 1.49, "Si1–H4": 1.5, "Si1–H5": 1.5}, "bader_charge_e": 0.02, "bader_charges_e": {"Si1": 2.62, "H2": -0.65, "H3": -0.64, "H4": -0.66, "H5": -0.65}, "work_function_eV": {"the_layer_alone": 5.39, "with_it": 5.29}, "wavenumbers_cm-1": "66 72 81 173 218 348 861 881 887 938 948 2142 2149 2179 2192", "to_the_nearest_spectators_Å": ["H2–O(l) 3.01", "Si1–O(l) 3.13", "H4–C(l) 3.16"], "structure_Å": "Si1 0.00 0.00 3.07; H2 0.52 -1.33 2.66; H3 -0.39 -0.01 4.51; H4 -1.18 0.35 2.22; H5 1.07 1.02 2.83; O(l) 2.20 -3.75 2.04; O(l) -2.09 -2.24 2.47; C(l) -3.54 2.29 1.42"}, "doubts": ["Some of these results are doubtful; see the notes after them."], "notes_on_the_results": {"doubts": ["SiH4*, with the layer, moves an atom of the slab by about 0.86 Å, so it doesn't simply lie on the face as that was cut.", "In rev-vdW-DF2 2 of 5 starts of SiH4* didn't stay as they were. The lowest of those bonded to a spectator, or changed or pushed off one, 0.44 eV below the given state, which may be short-lived.", "The layer itself may not last. In rev-vdW-DF2 a structure of it in which two copies came within bonding distance lay 0.56 eV lower, and was set aside."]}, "run_times": ["a search for a fragment's layers with the learned potential PET-MAD (144 atoms): 4,482 s on 16 vCPUs (AMD EPYC).", "anneals by molecular dynamics, and relaxations with a learned potential, and not DFT (126 atoms): 130 s on one shared H100.", "relaxations with a learned potential, and not DFT, 2 runs (126 to 131 atoms): 2 to 6 s each on one shared H100.", "rev-vdW-DF2 relaxation of a slab in our DFT code, 10 runs (126 to 131 atoms): 146 to 487 s each on 16 vCPUs (AMD EPYC).", "rev-vdW-DF2 single point on a slab in our DFT code, with a search for lower electronic states, 6 runs (126 to 131 atoms): 54 to 514 s each on 16 vCPUs (AMD EPYC, Intel Xeon).", "a search for a fragment's poses with the learned potential PET-MAD (113 atoms): 165 s on 16 vCPUs (AMD EPYC).", "a search for a fragment's poses among spectators with the learned potential PET-MAD (131 atoms): 1,724 s on 16 vCPUs (Intel Xeon).", "r²SCAN+rVV10 single point on a slab in our DFT code, with a search for lower electronic states, 3 runs (126 to 131 atoms): 183 to 577 s each on 16 vCPUs (AMD EPYC, Intel Xeon).", "optB88-vdW single point on a slab in our DFT code, with a search for lower electronic states, 3 runs (126 to 131 atoms): 84 to 225 s each on 16 vCPUs (AMD EPYC, Intel Xeon).", "RPBE single point on a slab in our DFT code, with a search for lower electronic states, 3 runs (126 to 131 atoms): 73 to 183 s each on 16 vCPUs (AMD EPYC, Intel Xeon).", "rev-vdW-DF2 force constants of an adsorbate by finite differences in our DFT code (131 atoms): 483 s on 16 vCPUs (AMD EPYC)."]}